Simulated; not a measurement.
{"formula": "Sr2Pt5B4", "space_group": "C2/m", "property": "plasma frequency and Fermi velocity", "method": {"name": "r²SCAN", "program": "The DFT code and BoltzTraP2 26.3.1", "known_error": "In our tests on 28 metals, its plasma frequencies missed the measured ones by 13% in the median and were mostly too high, most of all in the magnets Fe and FeSn, at 1.7 and 2.6 times the measured."}, "notes": ["BoltzTraP2 interpolated the bands from 7473 irreducible k-points. The sums over the Fermi surface are at 300 K, without spin–orbit coupling. The plasma frequency is Drude's, unscreened. All electrons are taken to have one mean free path λ, which isn't calculated. Correlations that make electrons heavier are left out."], "structure": {"cell": {"a": 10.21, "b": 5.499, "c": 7.384, "beta": 124.83}, "sites": [["Sr", "4i", 0.2804, 0, 0.8687], ["Pt", "2a", 0, 0, 0], ["Pt", "8j", 0.0745, 0.2445, 0.3736], ["B", "4i", 0.221, 0, 0.3258], ["B", "4i", 0.402, 0, 0.3729]], "relaxed_in": "r²SCAN", "starting_structure": "a calculated one from the Alexandria database"}, "values": {"plasma_frequency_eV": 3.23, "rms_fermi_velocity_1e5_m_per_s": 5.26, "resistivity_times_mean_free_path_1e-16_ohm_m2": 26.6, "lowest_plasma_frequency_eV": 2.07, "highest_plasma_frequency_eV": 3.76, "resistivity_times_mean_free_path_along_best_axis_1e-16_ohm_m2": 18.8, "resistivity_times_mean_free_path_along_worst_axis_1e-16_ohm_m2": 55.1}, "ground_state": {"method": "r²SCAN", "program": "dft", "energy_above_hull_meV_per_atom": 77, "magnetic_order": "none"}, "notes_on_the_results": {"notes": ["The plasma frequency is 3.76 eV at 18° from a, 3.57 along b and 2.07 at 18° from the normal to the ab plane, with a root mean square of 3.23. On their own k-mesh, these sums have 0.22 states per eV and atom at the Fermi level.", "The resistivity times λ is 18.8 × 10⁻¹⁶ Ω m² at 16° from a, 24.0 along b and 55.1 at 16° from the normal to the ab plane, with a harmonic mean of 26.6."]}, "run_times": {"this_property": ["r²SCAN single point with band energies, 15 runs (11 atoms, 288 k-points): from 13 s (bands at 140 k-points) to 33 s (bands at 1,323 k-points) on 16 vCPUs, summing to 5.0 min.", "BoltzTraP2, band interpolation and Boltzmann transport, 4 runs (11 atoms): from 4 s (4 bands, 140 irreducible k-points) to 32 s (5 bands, 2,646 irreducible k-points) on 4 vCPUs (Intel Xeon), summing to 48 s.", "BoltzTraP2, band interpolation and Boltzmann transport (11 atoms, 5 bands, 7,473 irreducible k-points): 2.6 min on 32 vCPUs (AMD EPYC).", "Together these used 2.8 vCPU-hours."]}}